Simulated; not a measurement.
{"material": "amorphous Ta₅₂Zn₁₉Ti₁₇Ge₁₂ oxide", "nominal_atomic_percent": {"Ge": 3.91, "O": 67.43, "Ta": 16.94, "Ti": 5.54, "Zn": 6.19}, "how_its_cells_were_made": "The learned potential PET-MAD-S 1.6 cooled 6 melts of about 100 atoms (starting temperature 3600 to 4300 K) at 80 to 95 K/ps, with its pressure corrected to DFT's, to 45% of their starting temperature, and then to 300 K in a few ps. VASP, in r²SCAN+rVV10 without spin, then relaxed each glass's atoms and volume at 0 K. Springs kept the hot anions from pairing. So fast a quench leaves more disorder than a real glass has, and the composition may really crystallise or unmix.", "cell": "Number 1 of 6. One cell's values scatter about the glass's.", "atoms_in_the_cell": {"Ge": 4, "O": 66, "Ta": 16, "Ti": 6, "Zn": 6}, "structure": {"method": "A learned potential's quench, last relaxed in r²SCAN+rVV10 by our DFT code.", "cubic_cell_side_angstrom": 10.796, "positions_angstrom": {"Ge": [[10.56, 8.92, 8.68], [2.56, 10.14, 4.01], [10.53, 1.2, 7.09], [1.82, 2.44, 8.46]], "O": [[0.74, 1.08, 0.39], [3.01, 8.44, 0.45], [0.79, 7.09, 5.2], [5.21, 2.4, 7.32], [6.53, 0.05, 8.13], [7.78, 8.37, 9.14], [4.09, 4.56, 0.11], [8.11, 6.09, 8.01], [9.52, 1.02, 5.67], [9.61, 5.39, 0.37], [9.45, 4.54, 6.1], [1.76, 10.43, 2.51], [6.19, 2.32, 4.7], [1.62, 10.12, 5.48], [3.08, 3.66, 8.08], [0.55, 8.29, 1.27], [2.68, 5.82, 3.49], [9.23, 3.92, 8.88], [5.31, 7.54, 10.08], [0.31, 1.65, 3.32], [1.5, 8.98, 9.08], [8.19, 7.04, 5.55], [3.7, 3.29, 5.45], [8.21, 9.61, 6.63], [5.77, 9.83, 10.78], [1.87, 5.79, 0.52], [7.05, 3.58, 1.17], [3.43, 1.34, 1.34], [4.76, 3.82, 2.76], [4.82, 9.8, 2.21], [2.35, 6.59, 9.03], [0.99, 2.38, 6.88], [1.4, 3.61, 9.75], [9.41, 7.19, 3.05], [3.54, 0.51, 6.66], [10.22, 1.57, 8.78], [7.82, 0.05, 4.18], [6.76, 3.78, 9.15], [6.23, 1.37, 2.18], [7.89, 1.62, 10.13], [10.46, 7.41, 9.75], [10.13, 9.66, 3.83], [4.56, 6.52, 1.78], [7.21, 4.98, 3.55], [7.36, 5.8, 10.66], [9.37, 0.03, 1.66], [1.95, 3.49, 1.88], [10.03, 8.0, 7.22], [5.12, 1.54, 10.12], [7.81, 2.14, 7.21], [5.76, 10.71, 5.53], [5.97, 8.02, 7.4], [4.08, 9.46, 8.56], [3.28, 8.52, 3.97], [4.53, 5.49, 8.45], [6.39, 4.61, 6.5], [3.82, 5.91, 5.95], [9.75, 2.84, 0.58], [9.73, 10.01, 9.81], [0.28, 10.3, 7.38], [2.22, 0.8, 8.81], [8.51, 2.44, 3.25], [3.57, 0.8, 4.01], [2.84, 8.24, 6.66], [8.45, 8.23, 0.92], [6.57, 8.04, 3.3]], "Ta": [[6.38, 1.88, 8.8], [2.63, 7.04, 4.98], [3.45, 4.84, 2.02], [5.08, 0.6, 1.02], [1.61, 1.5, 1.93], [6.77, 3.17, 3.01], [4.57, 4.35, 6.84], [8.36, 3.99, 10.62], [2.48, 10.04, 7.52], [9.67, 0.98, 10.52], [4.72, 8.2, 0.99], [9.86, 8.88, 2.09], [8.16, 4.25, 7.36], [7.77, 6.76, 3.79], [7.54, 0.42, 6.1], [4.53, 1.59, 5.45]], "Ti": [[8.64, 7.08, 10.35], [5.86, 9.2, 8.96], [1.52, 7.49, 10.53], [2.82, 4.92, 9.6], [9.44, 0.89, 3.48], [7.77, 7.79, 7.34]], "Zn": [[6.14, 9.9, 3.71], [10.64, 9.11, 5.6], [0.44, 4.29, 0.64], [10.17, 6.27, 6.18], [4.0, 7.35, 7.97], [5.64, 5.48, 10.04]]}}, "density": {"method": "The volume that VASP's r²SCAN+rVV10 gave after the learned potential's quench.", "known_error": "It was 4% from the measured density (root mean square) in 45 oxide glasses and dense films.", "g_per_cm3": 6.49}, "thermal_conductivity": {"method": "Calculated by the harmonic theory of Allen and Feldman, in r²SCAN+rVV10 without spin, by our plane-wave PAW DFT code. That relaxed the cell's atoms again at its volume, to 0.003 eV/Å, and found its force constants by perturbation theory, at 500 eV and Γ. They were interpolated to 4×4×4 wavevectors, with the long-ranged forces of the Born charges. A mode's diffusivity sums its couplings to the others by the heat flux, and we gave that sum's delta function a Gaussian's standard deviation of 1.1 meV, which is four spacings of the lower half of the modes. The modes have Bose–Einstein statistics, and the structure is frozen at every temperature. Anharmonicity, the long free paths of sound waves, any electrons' heat and a film's interfaces are left out.", "known_error": "It usually reads low, and it failed its check on films. For about 55 bulk oxide glasses at room temperature, it gave a median 0.8 of the measured value, and 0.65 to 1.1 for eight in ten. About a quarter of those were measured as diffusivities, which we multiplied by our own heat capacities. For 19 oxide and nitride films the median was 0.8 too, but that range was 0.5 to 1.6, and it predicted the changes between one laboratory's films no better than assuming none. In–Zn and In–Ga–Zn oxides read 0.45 to 0.75, and no oxide of Hf or Zr could be checked. Other temperatures are nearly unchecked, and the cold values can be much lower still, as Si₃N₄'s was at 100 K.", "cautions": ["Some of these results are doubtful; see the notes after them."], "at_300_k_w_per_m_k": 0.765, "along_x_y_and_z_at_300_k_w_per_m_k": [0.723, 0.844, 0.729], "by_temperature_w_per_m_k": {"100 K": 0.387, "150 K": 0.532, "200 K": 0.636, "250 K": 0.711, "300 K": 0.765, "400 K": 0.835, "500 K": 0.874, "600 K": 0.899}, "notes_on_the_results": {"cautions": ["In this cell, some interpolated modes away from Γ are imaginary, and are left out."]}}, "dielectric_response": {"method": "Perturbation theory in r²SCAN+rVV10 by our DFT code, on a shifted 2×2×2 mesh, with the ions' part from the harmonic modes at Γ. One soft mode can dominate that part in a cell.", "known_error": "These weren't themselves checked against measurements. In 356 oxide cells both constants were a median 2% above those of a method in VASP, whose static constant erred by about 25% against measured oxides. That one was 1.6 to 1.8 times too high for five of nine films with much La or Zr, and only 0.4 to 0.6 of the four highest measured constants, those of Nb₂O₅, SrTa₂O₆, LaLuO₃ and a bismuth borate.", "electronic_dielectric_constant": 4.42, "static_dielectric_constant": 23.3, "mean_born_charges_e": {"Ge": 3.79, "O": -2.43, "Ta": 6.26, "Ti": 5.18, "Zn": 2.35}}, "run_times": ["r²SCAN+rVV10 relaxation, perturbation theory with a field and Allen–Feldman sums in our DFT code (98 atoms): 573 s on 16 vCPUs (AMD EPYC)."]}